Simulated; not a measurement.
{"material": "amorphous SiO₂/largely crystalline HfO₂ with an oxide layer of Ag", "family": "dipole layers between amorphous silica and largely crystalline hafnia", "design": {"dopant": "Ag", "codopant": null, "share": 50}, "added_cations_1e14_per_cm2": {"Ag": 7.26}, "method": "Learned potentials made this structure. NEP89 quenched the two films, and PET-MAD relaxed them, and then, with every mass set to 25 u, melted the middle of the stack at 5000 K, held it at 3200 K for 4.5 ps, cooled it to 1400 K in 9 ps and then to 100 K, and relaxed it. r²SCAN at 500 eV (PAW, Γ point, dipole correction) then relaxed it for up to 12 steps, towards 0.12 eV/Å. Atoms tagged 0 stayed where the potentials put them, and those tagged 2 moved as one body. The undoped stacks' and crystalline oxides' values were calculated beforehand in the DFT code, with the same PAW files. A threshold shift is the vacuum step of a blank, which is the same stack with a layer of HfO₂, less this stack's.", "check_against_measurements": "This method missed its check: for six elements, differences between mean shifts were 0.32 V off, where 0.25 was allowed and predicting no change gives 0.44. That supports a large change's direction, and not its size. The other quantities are unchecked. No measured shift was compared for Ag.", "limits": "There is no silicon channel, gate metal or fixed charge, and the layer was put at the interface by hand. The potentials have no explicit long-range electrostatics. PET-MAD's energies favour large dipoles more than r²SCAN's do, so it probably exaggerates differences between layers. The slab's free faces can set its gap. The melt's height is fixed by an assumed volume for each oxide, which the added thickness mostly repeats.", "note": "This is one small glass. Its step scatters from glass to glass by 0.6 to 1.2 V, depending on the layer, so only the mean of many is a prediction. A state's shares are as the DFT code divides it among the atoms, and another division would give other shares.", "zero_of_the_shifts": "The blank only adds HfO₂ to HfO₂, which should shift nothing, yet its vacuum step lies 0.26 ± 0.05 V from that of the stack with no layer, for an unknown cause. So the zero of these shifts is unsure by about that much, and those from the blank were mostly more negative than the measured ones.", "threshold_shift_of_all_cells_V": {"mean": -0.943, "standard_error": 0.082, "cells": 121, "mean_from_the_stack_with_no_layer": -0.669}, "r2SCAN": {"vacuum_step_hafnia_less_silica_eV": -0.353, "slab_gap_eV": 2.263, "highest_filled_state_shares": {"Si": 0.0, "O": 0.41, "Hf": 0.04, "Ag": 0.55}, "lowest_empty_state_shares": {"Si": 0.04, "O": 0.39, "Hf": 0.02, "Ag": 0.54}, "threshold_shift_V": -1.156, "largest_force_left_eV_per_angstrom": 0.09, "dopants": {"Ag": {"effective_coordination_number": 2.97, "oxygen_bond_angstrom": 2.259, "share_of_its_oxygens_on_Si": 0.68, "share_of_its_oxygens_on_Hf": 0.68}}, "Si_O_Si_bridges": 40, "oxygens_on_one_Si": 16, "O_O_bonds": 0}, "structure_from_the_learned_potentials": {"cell_angstrom": [10.5, 10.5, 29.0], "elements": "Si O O O O O O Si O Si O O Si O Si Si O O O O O O O Si O Si Si Si O Si O O Si O Si O O O Si Si O O O O O O Si Si O O O O O O Si Si O O O O O Si Si O O O O Si O Si O Si O Hf Hf O Hf Hf Hf O O Hf Hf O O Hf Hf O Hf O O O O O O O Hf O Hf Hf O O O Hf O O O O O O Hf O O Hf O O O Hf O O O Hf O O O Hf O Hf O O O O O O O Hf Hf O Hf Hf O O O O Ag Ag Ag O Ag Ag Ag Ag O O Ag O", "tags": "000101010101000101100110101010011100000101101001111000110010110010111110122221212221221211212122211112212211221111111222222112211121212112212111111111111111", "positions_angstrom": [[4.192, 7.309, 6.546], [10.113, 2.678, 7.222], [5.676, 0.878, 5.424], [3.6, 3.351, 10.552], [7.445, 2.252, 6.929], [4.56, 4.97, 12.449], [2.158, 2.069, 6.7], [3.683, 5.177, 13.929], [2.629, 6.923, 6.318], [10.272, 0.304, 16.187], [1.363, 6.406, 8.646], [2.523, 5.767, 10.957], [7.486, 5.762, 8.88], [6.693, 7.176, 8.767], [5.198, 10.013, 6.243], [8.613, 0.252, 10.042], [8.448, 8.192, 6.679], [7.872, 5.663, 10.487], [9.333, 7.917, 11.615], [10.499, 6.681, 6.278], [5.989, 3.708, 5.556], [2.965, 1.072, 13.15], [1.232, 8.083, 10.666], [3.377, 1.341, 7.496], [1.51, 1.68, 11.168], [1.363, 6.176, 7.018], [1.436, 0.948, 12.658], [5.959, 2.256, 6.306], [7.55, 0.364, 11.23], [1.162, 3.162, 7.382], [6.44, 9.789, 7.264], [8.925, 5.577, 12.872], [1.29, 6.502, 10.236], [10.055, 10.301, 10.621], [8.837, 1.728, 7.526], [5.156, 6.067, 6.186], [8.263, 9.516, 9.082], [6.666, 4.734, 7.926], [5.213, 7.354, 9.384], [9.771, 5.779, 14.315], [4.788, 8.552, 5.64], [8.918, 0.481, 15.395], [4.878, 5.761, 9.914], [4.737, 2.256, 7.406], [5.197, 0.192, 12.38], [1.644, 3.34, 8.937], [6.424, 5.077, 6.332], [6.815, 0.359, 12.671], [7.138, 1.734, 13.466], [0.448, 1.761, 16.568], [0.762, 9.612, 15.632], [8.926, 6.031, 8.197], [8.643, 1.626, 9.134], [3.774, 10.405, 6.912], [4.173, 0.157, 13.719], [9.106, 6.255, 11.422], [4.245, 7.67, 8.143], [7.83, 5.786, 5.831], [5.087, 8.335, 10.607], [1.404, 4.589, 6.695], [8.617, 6.232, 15.378], [0.092, 8.983, 11.401], [8.938, 6.659, 6.686], [8.978, 0.225, 6.914], [0.936, 9.809, 12.598], [2.813, 1.052, 8.993], [10.469, 5.739, 10.735], [2.389, 2.377, 10.012], [0.318, 6.985, 14.011], [3.904, 4.944, 10.917], [4.603, 4.896, 15.25], [8.029, 9.513, 7.472], [0.424, 1.51, 19.414], [9.445, 1.567, 23.15], [4.197, 9.4, 22.049], [0.698, 7.961, 23.573], [5.946, 1.565, 23.15], [1.873, 8.118, 14.559], [9.445, 6.816, 23.149], [4.241, 10.082, 19.869], [2.447, 8.284, 21.756], [7.695, 9.403, 22.052], [2.446, 6.813, 23.146], [2.75, 2.332, 18.766], [0.693, 5.52, 23.515], [0.696, 4.15, 22.047], [7.277, 3.153, 18.168], [7.691, 5.523, 23.522], [2.375, 0.431, 19.455], [2.505, 4.118, 13.799], [7.697, 2.715, 23.576], [0.71, 9.519, 19.897], [5.946, 3.036, 21.76], [6.483, 10.204, 17.318], [7.697, 7.964, 23.576], [4.195, 7.961, 23.575], [7.695, 4.153, 22.05], [5.047, 0.662, 14.931], [6.902, 0.663, 15.643], [3.933, 3.172, 17.379], [7.684, 9.596, 19.953], [2.446, 3.033, 21.755], [4.194, 2.712, 23.574], [0.951, 8.56, 17.683], [7.691, 0.274, 23.524], [9.434, 0.314, 21.565], [9.302, 4.029, 18.014], [3.2, 6.702, 13.869], [0.698, 2.712, 23.574], [2.442, 0.309, 21.564], [0.704, 3.164, 18.328], [2.41, 9.804, 17.894], [0.615, 1.768, 13.748], [1.555, 3.037, 15.144], [0.232, 6.951, 18.706], [9.883, 9.985, 17.608], [7.121, 2.552, 16.289], [0.697, 9.4, 22.048], [9.445, 8.288, 21.761], [5.941, 0.312, 21.564], [0.693, 0.27, 23.517], [4.196, 4.15, 22.047], [2.443, 5.559, 21.563], [2.001, 7.445, 16.373], [4.463, 6.863, 19.202], [5.946, 6.813, 23.149], [5.94, 5.562, 21.563], [6.07, 0.215, 19.172], [7.814, 6.774, 18.958], [5.432, 2.043, 18.467], [4.196, 0.27, 23.52], [3.504, 9.23, 14.005], [5.947, 8.286, 21.761], [5.666, 4.547, 18.034], [9.434, 5.563, 21.564], [6.132, 5.948, 19.451], [9.39, 0.146, 19.494], [9.446, 3.037, 21.761], [2.446, 1.564, 23.147], [9.401, 5.608, 19.372], [4.196, 5.519, 23.519], [3.29, 2.265, 15.847], [7.588, 4.353, 19.952], [7.936, 1.507, 19.091], [3.895, 6.43, 17.07], [8.869, 2.889, 14.243], [5.09, 7.81, 12.807], [0.605, 4.37, 19.916], [7.85, 7.987, 14.535], [4.1, 10.224, 10.295], [2.321, 6.656, 19.48], [6.666, 5.395, 15.324], [10.436, 4.385, 14.801], [7.138, 9.758, 13.798], [6.07, 3.501, 13.077], [1.991, 4.089, 17.031]]}, "structure_after_r2SCAN": {"cell_angstrom": [10.5, 10.5, 29.0], "elements": "Si O O O O O O Si O Si O O Si O Si Si O O O O O O O Si O Si Si Si O Si O O Si O Si O O O Si Si O O O O O O Si Si O O O O O O Si Si O O O O O Si Si O O O O Si O Si O Si O Hf Hf O Hf Hf Hf O O Hf Hf O O Hf Hf O Hf O O O O O O O Hf O Hf Hf O O O Hf O O O O O O Hf O O Hf O O O Hf O O O Hf O O O Hf O Hf O O O O O O O Hf Hf O Hf Hf O O O O Ag Ag Ag O Ag Ag Ag Ag O O Ag O", "tags": "000101010101000101100110101010011100000101101001111000110010110010111110122221212221221211212122211112212211221111111222222112211121212112212111111111111111", "positions_angstrom": [[4.192, 7.309, 6.546], [10.113, 2.678, 7.222], [5.676, 0.878, 5.424], [3.597, 3.361, 10.541], [7.445, 2.252, 6.929], [4.535, 5.059, 12.4], [2.158, 2.069, 6.7], [3.585, 5.263, 13.82], [2.629, 6.923, 6.318], [10.152, 0.446, 15.977], [1.363, 6.406, 8.646], [2.503, 5.786, 10.927], [7.486, 5.762, 8.88], [6.693, 7.176, 8.767], [5.198, 10.013, 6.243], [8.567, 0.265, 10.039], [8.448, 8.192, 6.679], [7.845, 5.644, 10.474], [9.263, 7.942, 11.55], [10.499, 6.681, 6.278], [5.989, 3.708, 5.556], [2.814, 1.158, 13.154], [1.179, 8.102, 10.646], [3.377, 1.341, 7.496], [1.463, 1.673, 11.098], [1.363, 6.176, 7.018], [1.316, 0.99, 12.6], [5.959, 2.256, 6.306], [7.424, 0.377, 11.141], [1.162, 3.162, 7.382], [6.44, 9.789, 7.264], [8.839, 5.645, 12.849], [1.259, 6.515, 10.234], [9.994, 10.334, 10.656], [8.837, 1.728, 7.526], [5.156, 6.067, 6.186], [8.263, 9.516, 9.082], [6.666, 4.734, 7.926], [5.213, 7.354, 9.384], [9.693, 5.926, 14.264], [4.788, 8.552, 5.64], [8.799, 0.565, 15.166], [4.858, 5.751, 9.853], [4.737, 2.256, 7.406], [5.054, 0.349, 12.257], [1.644, 3.34, 8.937], [6.424, 5.077, 6.332], [6.671, 0.453, 12.563], [7.065, 1.813, 13.328], [0.294, 1.913, 16.371], [0.669, 9.77, 15.447], [8.926, 6.031, 8.197], [8.643, 1.626, 9.134], [3.774, 10.405, 6.912], [4.076, 0.271, 13.623], [9.06, 6.279, 11.396], [4.245, 7.67, 8.143], [7.83, 5.786, 5.831], [5.08, 8.304, 10.634], [1.404, 4.589, 6.695], [8.534, 6.4, 15.318], [0.034, 8.992, 11.389], [8.938, 6.659, 6.686], [8.978, 0.225, 6.914], [0.893, 9.821, 12.575], [2.813, 1.052, 8.993], [10.435, 5.761, 10.735], [2.392, 2.384, 10.006], [0.231, 7.122, 13.898], [3.885, 4.967, 10.878], [4.488, 4.937, 15.152], [8.029, 9.513, 7.472], [0.29, 1.719, 19.195], [9.315, 1.789, 22.929], [4.068, 9.623, 21.828], [0.569, 8.184, 23.353], [5.816, 1.788, 22.93], [1.806, 8.253, 14.42], [9.315, 7.039, 22.928], [4.11, 10.309, 19.659], [2.317, 8.506, 21.536], [7.565, 9.626, 21.831], [2.317, 7.035, 22.925], [2.632, 2.566, 18.574], [0.563, 5.743, 23.295], [0.566, 4.372, 21.827], [7.171, 3.351, 17.981], [7.561, 5.745, 23.302], [2.251, 0.666, 19.244], [2.412, 4.21, 13.612], [7.568, 2.938, 23.355], [0.59, 9.728, 19.672], [5.817, 3.258, 21.54], [6.388, 10.332, 17.156], [7.568, 8.187, 23.356], [4.066, 8.184, 23.354], [7.565, 4.375, 21.83], [4.952, 0.828, 14.811], [6.803, 0.802, 15.501], [3.821, 3.381, 17.15], [7.56, 9.803, 19.743], [2.317, 3.256, 21.534], [4.064, 2.934, 23.354], [0.85, 8.779, 17.523], [7.562, 0.496, 23.304], [9.304, 0.536, 21.344], [9.184, 4.228, 17.799], [3.12, 6.791, 13.782], [0.569, 2.934, 23.353], [2.312, 0.531, 21.343], [0.586, 3.365, 18.119], [2.286, 10.062, 17.674], [0.436, 1.856, 13.598], [1.445, 3.145, 14.965], [0.129, 7.148, 18.52], [9.747, 10.157, 17.403], [7.077, 2.702, 16.102], [0.567, 9.622, 21.827], [9.315, 8.51, 21.54], [5.812, 0.535, 21.344], [0.563, 0.493, 23.297], [4.066, 4.373, 21.827], [2.313, 5.781, 21.342], [1.917, 7.633, 16.242], [4.384, 7.13, 18.98], [5.817, 7.036, 22.929], [5.81, 5.784, 21.342], [5.942, 0.418, 18.981], [7.703, 6.983, 18.731], [5.319, 2.232, 18.22], [4.067, 0.493, 23.299], [3.49, 9.306, 13.886], [5.818, 8.509, 21.54], [5.566, 4.745, 17.825], [9.304, 5.785, 21.343], [6.026, 6.167, 19.228], [9.261, 0.35, 19.283], [9.316, 3.26, 21.54], [2.317, 1.786, 22.927], [9.286, 5.812, 19.154], [4.066, 5.742, 23.298], [3.164, 2.384, 15.685], [7.469, 4.566, 19.731], [7.803, 1.717, 18.918], [3.917, 6.734, 16.806], [8.723, 3.073, 14.291], [5.22, 7.862, 12.937], [0.484, 4.579, 19.692], [7.709, 8.109, 14.463], [3.98, 10.084, 10.22], [2.247, 6.823, 19.223], [6.539, 5.595, 15.239], [10.368, 4.541, 14.735], [6.938, 9.825, 13.685], [6.054, 3.625, 13.065], [1.876, 4.256, 16.788]]}, "run_times": ["melt and quench of 2 cells with the learned potential PET-MAD, 64 runs (156 atoms): 2,082 to 5,046 s each on 4 vCPUs (AMD EPYC, Intel Xeon).", "r²SCAN relaxation, 124 runs (156 atoms): 103 to 966 s each on 16 vCPUs (AMD EPYC, Intel Xeon).", "HSE06 single point, 4 runs (156 atoms): 426 to 676 s each on 16 vCPUs (AMD EPYC, Intel Xeon)."]}